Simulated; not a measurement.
{"property": "core-level binding energies and their shifts (XPS)", "surface": "amorphous SiO₂ with 4.1 OH per nm²", "species": "CH2 (methylene), after a reaction on the surface. It has become CH3 (with H from the slab, bonded to the surface's O). Within the slab 2 O–H bonds opened and 1 O–H bond formed.", "structure_from": "r²SCAN+rVV10 in our DFT code relaxed it, after a search with a learned potential. That search was for the whole adsorbate and met this product on the way, so other products may lie lower, and the barrier to it wasn't calculated. In that functional it lies at -3.85 eV from the clean slab and the free adsorbate.", "series": ["Core levels of the products of the adsorption of CHx on amorphous SiO₂ with 4.1 OH per nm², changing the number of H", "Core levels of the products of the adsorption of CH2 on hydroxylated amorphous oxides, changing the oxide", "Core levels of the products of the adsorption of CH2 on hydroxylated SiO₂, changing its form and face", "Core levels of the products of the adsorption of CH2 on the metals, nitrides and oxides that meet in selective deposition, changing the surface"], "slab": "The slab was cut from a glass that the learned potential PET-MAD-S 1.6 quenched from the melt, and that r²SCAN+rVV10 relaxed to zero stress. Its lower part is held, and the cut bonds there are capped with H or OH. That potential chose which silanols to condense, and annealed the top, and r²SCAN+rVV10 then chose among several forms. Here its cell has 60 O, 29 Si, 14 H and C in all, on 1.45 nm², which makes 0.69 of the added species per nm². This is one patch of 1.5 nm² of one glass, whose sites differ from each other and from other patches'. It has strained small rings, and hollows about 5 Å deep. The clean face is metastable, as a rearranged form of a slab of 101 atoms lies about 1.6 eV lower in r²SCAN+rVV10.", "definition": "A binding energy is the energy that takes one electron out of that atom's core shell, with the other electrons relaxed and the nuclei held, as in the main line of an X-ray photoelectron spectrum (XPS). It counts from the clean face's vacuum level, with the substrate's own lines held where they are on the clean face, as spectra are aligned in practice. A measured spectrum counts from the sample's Fermi level, and so lies several eV lower, so it's the distances between the lines here, the substrate's included, that compare with one. A shift is this line less the other, so that a positive one is a higher binding energy. Its initial-state part is the change in the depth of the shell's Kohn–Sham level without a hole, and its final-state part is the rest, which is negative where the hole is better screened. Satellites, multiplets and vibrations are left out.", "method": "Plane-wave PAW DFT in VASP 6.6.1, in r²SCAN, HSE06 and PBEsol, all on that one structure, with a cutoff of 450 eV, real-space projectors, Gaussian smearing of 0.05 eV, the Γ point, and the Coulomb kernel cut off across the vacuum. The PAW files are O, Si_GW, H and C. Each energy is the difference of two self-consistent total energies, with and without the hole (ΔSCF). The hole is spherical and has no spin, and the rest of the core is frozen. The runs have no spin. The electron leaves the slab. Our own classical correction turns the thin slab, with a hole in every cell, into a thick solid with one hole. It treats the hole as a charge in a layered dielectric (after Komsa and Pasquarello, Phys. Rev. Lett. 110, 095505, 2013), whose permittivity is the slab's own answer to a field in r²SCAN. With a hole the bands' fillings are held, with few or no empty bands, so VASP's warnings of too few bands and of their order are expected. The energy is minimised until a step gains under 3 meV, or for at most 16 steps (twice, if those still gain over 30), in PBEsol from the ground state's orbitals, and then in each other functional from the last one's. That aims at the state which grows out of the ground state, though where the hole pulls an empty level down, electrons can drift into it. Charges are Bader's, from critic2, and count the hole's own. They're only a rough guide to a shift, since a hole makes its atom's basin swell, and the border between two atoms of one element moves easily. So a species' gain of Bader electrons overstates what the hole draws from the slab, most of all where its atom is bonded to the surface. A bond here is a distance within about 0.4 Å of the sum of two covalent radii.", "scale": "The calculation gives only differences, so each functional is made to match one measured line of each element, which no shift depends on: C 1s at 290.84 eV in CH4 gas (as given by Wang and Chong, 2025); O 1s at 539.9 eV in H2O gas (as given by Ozaki et al., 2016); Si 2p3/2 at 107.1 eV in SiH4 gas (our estimate from the 107.3 eV that Ozaki et al., 2016 give for Si 2p, which we take for the doublet's centre).", "known_errors": "Our lab check was on OH, water and small molecules on oxides, half of them on TiO₂. r²SCAN missed 14 measured shifts between two lines of one element in one sample by 0.30 eV on average, or 11% of their mean size (HSE06 by 0.31 eV and PBEsol by 0.29 eV), and by 1.1 at most, and had the right sign in 14 of the 14 of 0.2 eV or more. It missed 4 distances between lines of unlike elements by 0.34 eV on average, or 0.16% (HSE06 by 0.26 eV and PBEsol by 0.53 eV), and by 0.5 at most. That met our own marks. It had no case like this one, with such a species on this sort of substrate, so these values' errors may be larger. On the molecules by which we chose the PAW files, r²SCAN's shifts differed on average from those of all-electron PySCF, whose whole core relaxes, by 0.05 eV for C (1%; 10 molecules; 0.03 eV in the final-state part alone), 0.03 eV for O (2%; 8 molecules; 0.05 eV in the final-state part alone) and 0.18 eV for Si (7%; 6 molecules; 0.11 eV in the final-state part alone). In tests on a few insulators and semiconductors, a line moved by 0.03 eV on average and 0.16 at most with the holes twice as far apart, at the same coverage (21 holes, in PBEsol); by 0.03 eV on average and 0.10 at most with a thicker slab (9 holes, in PBEsol); by 0.01 eV on average and 0.08 at most with a finer k-mesh (15 holes, in PBEsol); by 0.03 eV on average and 0.13 at most with a cutoff of 600 eV and exact projectors (9 holes, in r²SCAN). Between our thin slabs of one compound, the distance of the substrate's own lines from each other varies by up to about 0.4 eV (0.7 in SrTiO₃). No shift of a surface species from a free molecule was checked against measurements, and such a one also has the error of the face's vacuum level. The lines are for this coverage, and include the field of the species in the other cells. In three PBEsol tests outside metals, a quarter of the coverage moved a line by 0.14 to 0.37 eV, or 14 to 27% of the species' change to the vacuum level. A line also depends on its structure: bonds 0.02 Å shorter moved one molecule's Hf 4f by 0.22 eV.", "substrate": {"about": "Its own lines are of a hole on one atom near the clean slab's middle, which is only 5 Å under its outermost atoms, moved by their initial-state shifts to the mean of that element's atoms there.", "binding_energy_eV": {"Si 2p3/2": {"r²SCAN": 108.86, "HSE06": 108.91, "PBEsol": 108.59}, "O 1s": {"r²SCAN": 538.2, "HSE06": 538.17, "PBEsol": 538.16}}, "standard_deviation_of_those_atoms'_levels_in_r²SCAN_eV": {"Si": 0.18, "O": 0.16}, "electronic_permittivity_in_the_slab's_middle_in_r²SCAN": 2.3, "change_of_the_vacuum_level_from_the_clean_face's_in_r²SCAN_eV": -0.03}, "lines": [{"line": "C 1s", "atom": "C1", "which_is": "C in CH3, bonded to 3 H, and to O of the surface", "atoms_like_it_with_itself": 1, "bond_lengths_ang": {"H": [1.09, 1.09, 1.09], "surface O": [1.44]}, "height_over_the_clean_face's_outermost_heavy_atom_ang": -0.2, "binding_energy_eV": {"r²SCAN": 292.46, "HSE06": 292.49, "PBEsol": 292.35}, "shifts": [{"from": "free CH4's C bonded to 4 H", "eV": {"r²SCAN": 1.62, "HSE06": 1.65, "PBEsol": 1.51}, "initial-state_part_in_r²SCAN_eV": 2.66, "final-state_part_in_r²SCAN_eV": -1.04}], "in_r²SCAN": {"bader_charge_without_and_with_the_hole_e": [0.47, -0.58], "species'_gain_of_bader_electrons_with_the_hole": 0.58, "correction_for_the_hole's_images_already_included_eV": 2.32}}, {"line": "O 1s", "atom": "O2", "which_is": "surface O bonded to Si, and to C of the species", "atoms_like_it_with_itself": 1, "bond_lengths_ang": {"Si": [1.63], "species C": [1.44]}, "hydrogen_bonds": ["accepted from O, 1.86 Å from the H"], "height_over_the_clean_face's_outermost_heavy_atom_ang": -0.4, "binding_energy_eV": {"r²SCAN": 538.64, "HSE06": 538.64, "PBEsol": 538.71}, "shifts": [{"from": "the substrate's own line", "eV": {"r²SCAN": 0.44, "HSE06": 0.47, "PBEsol": 0.55}, "initial-state_part_in_r²SCAN_eV": 0.23, "final-state_part_in_r²SCAN_eV": 0.21}], "in_r²SCAN": {"bader_charge_without_and_with_the_hole_e": [-1.39, -0.78], "correction_for_the_hole's_images_already_included_eV": 2.28}}], "agreement_of_the_functionals": {"shifts_whose_sign_they_agree_on": 2, "shifts_whose_sign_they_disagree_on": 0, "their_mean_span": "0.13 eV, or 12% of the shifts' mean size"}, "clean_face's_top_atoms'_binding_energies_in_r²SCAN_eV": ["O bonded to H and Si, 0.0 Å deep: 537.80", "O bonded to H and Si, 0.4 Å deep: 538.92", "O bonded to 2 Si, 2.8 Å deep: 538.15"], "structure": {"about": "In Å, with z along the outward normal. The atoms with lines are numbered, and the rest of the species and the slab's nearest atoms follow.", "cell_ang": [[12.048, 0.0, 0.0], [-0.184, 12.041, 0.0], [0.0, 0.0, 21.0]], "atoms": ["C1 0.00 0.00 0.00", "O2 -1.09 0.93 -0.16", "H -0.26 -0.68 0.81", "H 0.14 -0.58 -0.91", "H 0.92 0.53 0.25", "Si -1.01 2.22 -1.15", "H -2.90 0.55 -0.07", "O -2.50 2.81 -1.23", "O -0.48 1.76 -2.63", "O 0.00 3.36 -0.55", "O -3.82 0.72 -0.35", "O 1.55 0.18 -3.33", "O -0.93 -3.45 -0.22", "O -1.46 -2.56 -2.56", "Si -3.96 2.07 -1.24", "Si 1.03 1.73 -3.23", "H -0.99 -4.06 0.52", "O 1.82 2.77 -2.25", "Si 1.15 -1.08 -4.30"]}, "run_times": ["the ground state of a slab in VASP, in PBEsol and then r²SCAN and then HSE06, with its answer to a field (104 atoms): 581 s on 16 vCPUs (Intel Xeon).", "a core hole of a slab in VASP, in PBEsol and then r²SCAN and then HSE06, 2 runs (104 atoms): 342 to 427 s each on 16 vCPUs (AMD EPYC, Intel Xeon)."]}